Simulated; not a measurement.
{"formula": "Sr2HgNpO6", "space_group": "C2/m", "property": "electric field gradients and quadrupole couplings", "method": {"name": "r²SCAN", "program": "dft", "known_error": "These runs use the DFT code's usual PAW data, as the ground state did."}, "notes": ["The gradients are for atoms at rest. Vzz is the tensor's principal value of largest size. A coupling is the size of eQVzz/h, for the isotope's tabulated quadrupole moment Q (Stone, IAEA, INDC(NDS)-0833, 2021). A site's number counts its element's sites in the structure's order.", "Spin–orbit coupling is left out, which can move the gradients at and beside Hg and Np. In our tests it moved some heavy elements' by next to nothing, and Bi's in Bi₂Se₃ by over half.", "We haven't compared a gradient at Hg with measurement, so the known error doesn't cover it.", "The gradients are those of the magnetic state, whose order, uneven filling of the orbitals or slight distortion can give a site a gradient or an asymmetry that the structure's symmetry forbids. Where it makes a site's atoms differ, the largest is given. An NQR line leaves out the hyperfine field of that order, which would split it.", "The remaining notes are on the crystal's structure and ground state.", "A partly filled 5f shell has several states in r²SCAN, and a calculation can end in one that is up to 0.1 eV per atom above the lowest, with another gap and another ranking of the magnetic orders.", "The ground state's moments on neptunium are the spins alone, without the orbital moments that spin–orbit coupling brings. The real moments on neptunium, and their order, may be quite different, or they may vanish.", "r²SCAN puts the filled 5f levels of neptunium too high and the empty ones too low, so the real gap may be much wider than r²SCAN's, as it was by 1.5 to 2 eV in our tests of three dioxides.", "With spin–orbit coupling a gap in r²SCAN is usually too narrow, so it needn't be nearer the real one than the gap without.", "r²SCAN can choose the wrong magnetic order, or give one to a crystal that really has none."], "structure": {"cell": {"a": 10.585, "b": 5.91, "c": 5.987, "beta": 124.13}, "sites": [["Sr", "4i", 0.2507, 0, 0.7255], ["Hg", "2a", 0, 0, 0], ["Np", "2d", 0, 0.5, 0.5], ["O", "4i", 0.2851, 0, 0.1711], ["O", "8j", 0.067, 0.2571, 0.3322]], "relaxed_in": "r²SCAN", "starting_structure": "a calculated one from the Alexandria database"}, "values": {"sites": {"Sr": {"Vzz_1e21_V_per_m2": -5.36, "asymmetry": 0.49, "isotope": "87Sr", "quadrupole_coupling_size_MHz": 39.5, "highest_NQR_line_MHz": 6.46}, "Hg": {"Vzz_1e21_V_per_m2": 29.6, "asymmetry": 0.27, "Vzz_axis": "at 89° to its shortest bond (to O)", "isotope": "201Hg", "quadrupole_coupling_size_MHz": 277, "highest_NQR_line_MHz": 140}, "Np": {"Vzz_1e21_V_per_m2": null}, "O1": {"Vzz_1e21_V_per_m2": 3.38, "asymmetry": 0.42, "isotope": "17O", "quadrupole_coupling_size_MHz": 2.09, "highest_NQR_line_MHz": 0.608}, "O2": {"Vzz_1e21_V_per_m2": 5.4, "asymmetry": 0.11, "isotope": "17O", "quadrupole_coupling_size_MHz": 3.35, "highest_NQR_line_MHz": 1.0}}}, "ground_state": {"method": "r²SCAN", "program": "dft", "energy_above_hull_meV_per_atom": 62, "magnetic_order": "antiferromagnetic"}, "notes_on_the_results": {"notes": ["In 10²¹ V/m², Vzz comes out as −21.4 (asymmetry 0.36) at Np. That isn't given as a value, since the f shell may be partly filled, and this calculation can't be relied on for which of its orbitals are filled."]}, "run_times": {"this_property": ["r²SCAN single point with electric field gradients (20 atoms, 150 k-points, spin-polarised): 30 s on 16 vCPUs (Intel Xeon)."]}}